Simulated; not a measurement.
{"formula": "La2PdAu3Sn4", "space_group": "P-4m2", "property": "orbital make-up of the electronic states", "method": {"name": "r²SCAN, with Löwdin's projections of the states", "program": "our DFT code", "known_error": "In our tests on 61 crystals, our DFT code and VASP agreed within 0.05 eV on a centre and 1 point on a share nine times in ten, but another choice of orbitals often changes a share by 10 to 60% of itself, and typically moves a centre by 0.1 eV, or by 0.3 for an early metal's d and 0.7 for a metal's p."}, "notes": ["Our DFT code projects the states on free atoms' orbitals, made orthogonal by Löwdin's method, and our own script averages over energy, so counts and shares are approximate.", "A shell's centre is the mean energy of the middle 80% of its filled states, over all its element's atoms, and its marks are the means around their 10% and 90% points. Its count includes its share of the bonds, so a formally empty shell has one too.", "Energies are from the Fermi level, and states are counted down to −12 eV, or −17 for La 5d, Sn 5s and Sn 5p. A shell may have gaps between its marks, so its centre is a mean and needn't be a level. Weight in a distant band can pull a mark far out, and the centre too.", "Densities of states are of both spins, and are converged to about 5%, except beside narrow peaks and in dips. Those at the Fermi level are averaged over about 0.1 eV, so beside a steep edge they take in its tail.", "The rest of the states lies in shells that aren't named, such as most elements' outer s, or in no orbital, as between the atoms. Most metals' empty p shells aren't projected on, so their neighbours' counts and shares take in part of that weight.", "The d shell of La is wide enough to take in part of the neighbours' states, so its weight in the filled states and at the Fermi level can be too high.", "The f shell of La is empty in the free atom, so its count is mixed in from other states, and its weight in the filled states and at the Fermi level depends much on the projection.", "These states are calculated without spin–orbit coupling, which would split Au 5d and Sn 5p."], "structure": {"cell": {"a": 4.643, "c": 11.17}, "sites": [["La", "2g", 0, 0.5, 0.2343], ["Pd", "1a", 0, 0, 0], ["Au", "1b", 0.5, 0.5, 0], ["Au", "2g", 0, 0.5, 0.6387], ["Sn", "1c", 0.5, 0.5, 0.5], ["Sn", "1d", 0, 0, 0.5], ["Sn", "2g", 0, 0.5, 0.876]], "relaxed_in": "r²SCAN", "starting_structure": "a calculated one from the Alexandria database"}, "values": {"filled_shells": {"La 5d": {"electrons_per_atom": 2.1, "centre_eV": -2.29, "lower_mark_eV": -7.0, "upper_mark_eV": -0.3}, "La 4f": {"electrons_per_atom": 0.2, "centre_eV": -1.63, "lower_mark_eV": -5.2, "upper_mark_eV": -0.2}, "Pd 4d": {"electrons_per_atom": 9.3, "centre_eV": -3.03, "lower_mark_eV": -4.2, "upper_mark_eV": -1.6}, "Au 5d": {"electrons_per_atom": 9.6, "centre_eV": -5.31, "lower_mark_eV": -6.3, "upper_mark_eV": -3.8}, "Sn 5s": {"electrons_per_atom": 1.5, "centre_eV": -7.65, "lower_mark_eV": -9.9, "upper_mark_eV": -2.3}, "Sn 5p": {"electrons_per_atom": 2.9, "centre_eV": -3.24, "lower_mark_eV": -6.6, "upper_mark_eV": -0.7}}, "states_at_the_fermi_level_per_eV_per_atom": 0.43, "mean_states_per_eV_per_atom_in_ranges_from_the_fermi_level": {"−1.5 to 0 eV": 0.5, "−0.3 to 0 eV": 0.42, "0 to 0.3 eV": 0.41, "0 to 1.5 eV": 0.51}, "shares_at_the_fermi_level_percent": {"Sn 5p": 35, "La 5d": 33, "Au 5d": 7, "Pd 4d": 6, "Sn 5s": 6, "La 4f": 5, "the rest": 8}, "states_at_the_fermi_level_per_eV_per_atom_of_its_element": {"La 5d": 0.7, "La 4f": 0.12, "Pd 4d": 0.26, "Au 5d": 0.1, "Sn 5s": 0.062, "Sn 5p": 0.37}}, "ground_state": {"method": "r²SCAN", "program": "our DFT code", "energy_above_hull_meV_per_atom": 20, "magnetic_order": "none"}, "notes_on_the_results": {"notes": ["Within 1.5 eV of the Fermi level the density of states, per eV and atom and averaged over about 0.1 eV, is highest (3.12) at the upper end of that range. Within 1.5 eV of the Fermi level it is lowest (0.15) at +0.75 eV."]}, "run_times": {"this_property": ["Our DFT code, r²SCAN single point with density of states (10 atoms, 256 k-points, 1,176-point k-mesh for the density of states): 50 s on 16 vCPUs (AMD EPYC)."]}}